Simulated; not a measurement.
{"material": "WSeTe on Mo₀.₅W₀.₅Te₂", "family": "stacked monolayers of transition-metal dichalcogenides", "design": {"first": "Mo0.5W0.5Te2", "second": "WSeTe"}, "what": "The band offsets of one monolayer on another. The barrier for an electron is the second sheet's conduction edge less the first's, and for a hole the first's valence edge less the second's. Where a sheet's two faces are of different elements, the one named last faces the other sheet. A polar sheet's free structure may be given either way up. No sheet's stability was tested. Structures are Cartesian, in Å.", "method": "Each free sheet is relaxed in r²SCAN+rVV10 within its structure type, after a rough relaxation in PBEsol. Its band edges against the vacuum are HSE06's, with r²SCAN's shift by spin–orbit coupling. A slightly strained common cell, relaxed in r²SCAN+rVV10, adds the dipole that joining makes. It stands for a twisted or incommensurate stack, on which the spacing and binding depend. The sheets' mixing of states and screening of each other are left out, as are excitons, and an alloy is one ordered cell. All is in VASP, without spin polarisation.", "check_against_measurements": {"summary": "Five measured barriers for electrons, all between dichalcogenides of Mo, W or Pt, were missed by 0.07 eV on average, and the difference between two that share a sheet by 0.13 eV, against 0.29 for predicting no change. Three are differences of excitons' energies that neglect their binding, so are probably too small (Baranowski 2017, Catanzaro 2023, Zhao 2024), one is converted from a valence offset (Li 2021, with Goryca 2019's gaps), and the only one from tunnelling spectra was missed by 0.26 eV (Zhang 2025). No polar sheet, no sheet of Zr, Hf or Pd, and no gap or binding energy was checked.", "properties": {"barrier for electrons": {"bar": "missed, with only five measured junctions and four independent changes, where it asks for six of each (their error in a change was 0.13 eV, against 0.29 for predicting none)", "least_change_taken_as_resolved": "0.3 eV"}}, "failed": {"barrier for holes": "an error in a change of 1.12 eV, against a bar of 0.35 and 1.07 for predicting no change, mostly through three doubtful measurements among nine"}}, "warnings": ["The telluride alloy is in its prismatic form. Grown crystals with over about 8% of W are distorted semimetals instead (Rhodes et al., arXiv:1610.02480)."], "caution": "Some of these results are doubtful; see the notes after them.", "first": {"name": "Mo0.5W0.5Te2", "formula": "MoWTe4", "structure_type": "trigonal prisms, with the metals ordered in a 2×2 cell", "edges_against_the_facing_vacuum_eV": {"r2SCAN": {"valence": -4.936, "conduction": -3.776}, "HSE06": {"valence": -5.115, "conduction": -3.632}, "HSE06_with_spin_orbit_shift": {"valence": -4.917, "conduction": -3.631}}, "edges_in_this_cell's_zone": ["K", "K"], "gap_eV": 1.286, "least_direct_gap_eV": 1.286, "vacuum_rise_from_far_to_facing_side_eV": 0.0, "before_relaxing": {"symbols": ["Te", "Mo", "Te", "Te", "Mo", "Te", "Te", "W", "Te", "Te", "W", "Te"], "cell": [[7.1788, 0.0, 0.0], [-3.5894, 6.217023, 0.0], [0.0, 0.0, 17.58497]], "positions": [[0.0, 2.072341, 7.0], [0.0, 0.0, 8.792485], [0.0, 2.072341, 10.58497], [-1.7947, 5.180853, 7.0], [-1.7947, 3.108512, 8.792485], [-1.7947, 5.180853, 10.58497], [3.5894, 2.072341, 7.0], [3.5894, 0.0, 8.792485], [3.5894, 2.072341, 10.58497], [1.7947, 5.180853, 7.0], [1.7947, 3.108512, 8.792485], [1.7947, 5.180853, 10.58497]]}, "relaxed": {"symbols": ["Te", "Mo", "Te", "Te", "Mo", "Te", "Te", "W", "Te", "Te", "W", "Te"], "cell": [[7.086138, -5.8e-05, 0.0], [-3.543119, 6.136863, 0.0], [0.0, 0.0, 17.595592]], "positions": [[-0.000896, 2.045103, 7.0], [0.002971, 0.001715, 8.797796], [-0.000896, 2.045103, 10.595592], [-1.772456, 5.113535, 7.0], [-1.768588, 3.070147, 8.797796], [-1.772456, 5.113535, 10.595592], [3.544124, 2.046201, 7.002349], [-0.003405, 6.134897, 8.797796], [3.544124, 2.046201, 10.593243], [1.772564, 5.114632, 7.002349], [1.768154, 3.066465, 8.797796], [1.772564, 5.114632, 10.593243]]}}, "second": {"name": "WSeTe", "formula": "WTeSe", "structure_type": "trigonal prisms, like MoS₂", "edges_against_the_facing_vacuum_eV": {"r2SCAN": {"valence": -4.731, "conduction": -3.255}, "HSE06": {"valence": -4.903, "conduction": -3.104}, "HSE06_with_spin_orbit_shift": {"valence": -4.648, "conduction": -3.154}}, "edges_in_this_cell's_zone": ["K", "K"], "gap_eV": 1.493, "least_direct_gap_eV": 1.493, "vacuum_rise_from_far_to_facing_side_eV": -0.772, "before_relaxing": {"symbols": ["Se", "W", "Te"], "cell": [[3.3667, 0.0, 0.0], [-1.68335, 2.915648, 0.0], [0.0, 0.0, 17.626594]], "positions": [[-0.0, 1.943765, 7.0], [0.0, 0.0, 8.681272], [-0.0, 1.943765, 10.626594]]}, "relaxed": {"symbols": ["Se", "W", "Te"], "cell": [[3.420132, 0.0, 0.0], [-1.710066, 2.961921, 0.0], [0.0, 0.0, 17.471381]], "positions": [[-0.0, 1.974614, 7.0], [-0.0, 0.0, 8.614194], [-0.0, 1.974614, 10.471381]]}}, "alignment": "type II, with electrons in Mo₀.₅W₀.₅Te₂ and holes in WSeTe, 1.07 eV apart", "barriers_from_first_into_second_eV": {"electron": 0.426, "hole": -0.218}, "stack": {"principal_strains": [[0.0024, 0.0024], [-0.0023, -0.0023]], "spacing_A": 3.916, "rigid_binding_meV_per_A2": 17.39, "rise_of_second_sheet_by_the_dipole_eV": -0.05, "before_relaxing": {"symbols": ["Te", "Mo", "Te", "Te", "Mo", "Te", "Te", "W", "Te", "Te", "W", "Te", "Te", "Mo", "Te", "Te", "Mo", "Te", "Te", "W", "Te", "Te", "W", "Te", "Te", "Mo", "Te", "Te", "Mo", "Te", "Te", "W", "Te", "Te", "W", "Te", "Se", "W", "Te", "Se", "W", "Te", "Se", "W", "Te", "Se", "W", "Te", "Se", "W", "Te", "Se", "W", "Te", "Se", "W", "Te", "Se", "W", "Te", "Se", "W", "Te", "Se", "W", "Te", "Se", "W", "Te", "Se", "W", "Te", "Se", "W", "Te"], "cell": [[12.302598, 0.0, 0.0], [-6.151213, 10.654312, 0.0], [0.0, 0.0, 24.648973]], "positions": [[2.049981, 7.103756, 7.0], [0.001777, 7.099897, 8.797796], [2.049981, 7.103756, 10.595592], [5.125645, 8.879475, 7.0], [3.077441, 8.875615, 8.797796], [5.125645, 8.879475, 10.595592], [2.051082, 3.550363, 7.002349], [6.149415, 7.106238, 8.797796], [2.051082, 3.550363, 10.593243], [5.126745, 5.326082, 7.002349], [3.073751, 5.33052, 8.797796], [5.126745, 5.326082, 10.593243], [2.049924, 0.000881, 7.0], [-6.149494, 10.651334, 8.797796], [2.049924, 0.000881, 10.595592], [5.125588, 1.776601, 7.0], [3.077384, 1.77274, 8.797796], [5.125588, 1.776601, 10.595592], [-4.100189, 7.101801, 7.002349], [6.149358, 0.003363, 8.797796], [-4.100189, 7.101801, 10.593243], [-1.024525, 8.87752, 7.002349], [-3.07752, 8.881957, 8.797796], [-1.024525, 8.87752, 10.593243], [8.201251, 3.552319, 7.0], [6.153047, 3.548459, 8.797796], [8.201251, 3.552319, 10.595592], [-1.025682, 5.328038, 7.0], [-3.073887, 5.324178, 8.797796], [-1.025682, 5.328038, 10.595592], [2.051139, 10.653238, 7.002349], [-0.001913, 3.5548, 8.797796], [2.051139, 10.653238, 10.593243], [-1.024583, 1.774645, 7.002349], [9.225021, 1.779082, 8.797796], [-1.024583, 1.774645, 10.593243], [8.827192, 1.26275, 17.648973], [10.246734, 2.628687, 16.034779], [8.827192, 1.26275, 14.177592], [6.461328, 3.721437, 17.648973], [7.88087, 5.087375, 16.034779], [6.461328, 3.721437, 14.177592], [5.514948, 0.443187, 17.648973], [6.934489, 1.809125, 16.034779], [5.514948, 0.443187, 14.177592], [4.095464, 6.180125, 17.648973], [5.515005, 7.546062, 16.034779], [4.095464, 6.180125, 14.177592], [3.149083, 2.901875, 17.648973], [4.568625, 4.267812, 16.034779], [3.149083, 2.901875, 14.177592], [-3.94851, 10.277937, 17.648973], [3.622245, 0.989562, 16.034779], [-3.94851, 10.277937, 14.177592], [1.729599, 8.638812, 17.648973], [3.149141, 10.00475, 16.034779], [1.729599, 8.638812, 14.177592], [0.783219, 5.360562, 17.648973], [2.202761, 6.7265, 16.034779], [0.783219, 5.360562, 14.177592], [-0.163161, 2.082312, 17.648973], [1.25638, 3.44825, 16.034779], [-0.163161, 2.082312, 14.177592], [5.041844, 9.458375, 17.648973], [0.31, 0.17, 16.034779], [5.041844, 9.458375, 14.177592], [-1.582646, 7.81925, 17.648973], [-0.163104, 9.185187, 16.034779], [-1.582646, 7.81925, 14.177592], [9.773573, 4.541, 17.648973], [-1.109484, 5.906937, 16.034779], [9.773573, 4.541, 14.177592], [7.407708, 6.999687, 17.648973], [-3.475349, 8.365625, 16.034779], [7.407708, 6.999687, 14.177592]]}, "relaxed": {"symbols": ["Te", "Mo", "Te", "Te", "Mo", "Te", "Te", "W", "Te", "Te", "W", "Te", "Te", "Mo", "Te", "Te", "Mo", "Te", "Te", "W", "Te", "Te", "W", "Te", "Te", "Mo", "Te", "Te", "Mo", "Te", "Te", "W", "Te", "Te", "W", "Te", "Se", "W", "Te", "Se", "W", "Te", "Se", "W", "Te", "Se", "W", "Te", "Se", "W", "Te", "Se", "W", "Te", "Se", "W", "Te", "Se", "W", "Te", "Se", "W", "Te", "Se", "W", "Te", "Se", "W", "Te", "Se", "W", "Te", "Se", "W", "Te"], "cell": [[12.302598, 0.0, 0.0], [-6.151213, 10.654312, 0.0], [0.0, 0.0, 24.985938]], "positions": [[2.049873, 7.103902, 7.000146], [0.002443, 7.099517, 8.796771], [2.050712, 7.101799, 10.594668], [5.12575, 8.879507, 7.000065], [3.077108, 8.874115, 8.795675], [5.125973, 8.87587, 10.587425], [2.051029, 3.550269, 7.002928], [6.150021, 7.105634, 8.796359], [2.048757, 3.55159, 10.590252], [5.126896, 5.326131, 7.002904], [3.073462, 5.331044, 8.795182], [5.128754, 5.32344, 10.590208], [2.049772, 0.000869, 7.0], [6.152666, 10.650585, 8.794242], [2.049009, 0.003922, 10.586052], [5.125388, 1.776797, 7.000063], [3.077544, 1.773626, 8.795114], [5.1257, 1.779211, 10.593203], [8.202628, 7.101673, 7.002949], [6.149003, 0.00474, 8.794367], [8.206417, 7.10163, 10.586444], [-1.02458, 8.877317, 7.002882], [-3.076848, 8.883081, 8.796315], [-1.022077, 8.880958, 10.589601], [8.201416, 3.5524, 7.000461], [6.15373, 3.547938, 8.795287], [8.201146, 3.551812, 10.594622], [-1.025654, 5.328005, 7.000489], [-3.07269, 5.323169, 8.795454], [-1.02619, 5.329108, 10.594779], [2.051268, 10.653024, 7.002952], [-0.003042, 3.555613, 8.797456], [2.049834, 10.651867, 10.590546], [11.27821, 1.77435, 7.003049], [9.223671, 1.779179, 8.796585], [11.273663, 1.773449, 10.587516], [8.827157, 1.263556, 17.984782], [10.247434, 2.629478, 16.367614], [8.828771, 1.264889, 14.50489], [6.461729, 3.721349, 17.984817], [7.880073, 5.086329, 16.367367], [6.459857, 3.721266, 14.503583], [5.515162, 0.443729, 17.985162], [6.934386, 1.808941, 16.366724], [5.51573, 0.439891, 14.505102], [4.095581, 6.179956, 17.985014], [5.513868, 7.546816, 16.369604], [4.0928, 6.182351, 14.505437], [3.149576, 2.901333, 17.984874], [4.568574, 4.267687, 16.367143], [3.151023, 2.900537, 14.506219], [-3.948697, 10.278147, 17.985521], [3.623513, 0.989254, 16.36931], [-3.947443, 10.275099, 14.513352], [1.72956, 8.63912, 17.984409], [3.148737, 10.006032, 16.368604], [1.72885, 8.639801, 14.504257], [0.783276, 5.360559, 17.984717], [2.201887, 6.727122, 16.367526], [0.78436, 5.360805, 14.5032], [-0.162959, 2.082296, 17.985085], [1.257517, 3.448807, 16.368464], [-0.158984, 2.083823, 14.509327], [5.042302, 9.458741, 17.985938], [0.309971, 0.170639, 16.370841], [5.041235, 9.461882, 14.511819], [-1.583213, 7.819249, 17.985335], [-0.163738, 9.184525, 16.367929], [-1.584096, 7.815785, 14.506577], [-2.529662, 4.540764, 17.98465], [-1.1092, 5.906408, 16.367957], [-2.52877, 4.54134, 14.504083], [7.40744, 6.999187, 17.985109], [-3.475506, 8.364034, 16.370448], [7.403654, 6.999441, 14.510205]]}}, "notes_on_the_results": {"warnings": ["One barrier is too near zero for this method to settle the type of alignment."]}, "run_times": ["r²SCAN+rVV10 relaxation of a free sheet in VASP, on 5×5 k-points (12 atoms): 1,898 s on 16 vCPUs (Intel Xeon).", "r²SCAN and HSE06 bands of a free sheet in VASP, on 6×6 k-points (12 atoms): 557 s on 60 vCPUs (Intel Xeon).", "r²SCAN bands of a free sheet with spin–orbit coupling in VASP, on 6×6 k-points (12 atoms): 683 s on 60 vCPUs (Intel Xeon).", "r²SCAN+rVV10 relaxation of a free sheet in VASP, on 9×9 k-points (3 atoms): 325 s on 16 vCPUs (Intel Xeon).", "r²SCAN and HSE06 bands of a free sheet in VASP, on 18×18 k-points (3 atoms): 241 s on 16 vCPUs (Intel Xeon).", "r²SCAN bands of a free sheet with spin–orbit coupling in VASP, on 36×36 k-points (3 atoms): 333 s on 16 vCPUs (AMD EPYC).", "r²SCAN+rVV10 search for the stack's spacing in VASP, on 2×2 k-points (75 atoms): 2,011 s on 60 vCPUs (Intel Xeon).", "r²SCAN+rVV10 relaxation of the stack in VASP, on 2×2 k-points (75 atoms): 2,059 s on 60 vCPUs (AMD EPYC).", "r²SCAN+rVV10 energy and dipole of the stack in VASP, on 2×2 k-points (75 atoms): 789 s on 60 vCPUs (Intel Xeon).", "r²SCAN+rVV10 energy and dipole of the stack's lower sheet in VASP, on 2×2 k-points (36 atoms): 425 s on 60 vCPUs (AMD EPYC).", "r²SCAN+rVV10 energy and dipole of the stack's upper sheet in VASP, on 2×2 k-points (39 atoms): 625 s on 60 vCPUs (AMD EPYC)."]}